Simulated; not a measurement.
{"material": "amorphous SiO₂/largely crystalline HfO₂ with an oxide layer of 75% Sc and 25% Ga", "family": "dipole layers between amorphous silica and largely crystalline hafnia", "design": {"dopant": "Ga", "codopant": "Sc", "share": 75}, "added_cations_1e14_per_cm2": {"Ga": 1.81, "Sc": 5.44}, "method": "Learned potentials made this structure. NEP89 quenched the two films, and PET-MAD relaxed them, and then, with every mass set to 25 u, melted the middle of the stack at 5000 K, held it at 3200 K for 4.5 ps, cooled it to 1400 K in 9 ps and then to 100 K, and relaxed it. r²SCAN at 500 eV (PAW, Γ point, dipole correction) then relaxed it for up to 12 steps, towards 0.12 eV/Å. Atoms tagged 0 stayed where the potentials put them, and those tagged 2 moved as one body. The undoped stacks' and crystalline oxides' values were calculated beforehand in the DFT code, with the same PAW files. A threshold shift is the vacuum step of a blank, which is the same stack with a layer of HfO₂, less this stack's.", "check_against_measurements": "This method missed its check: for six elements, differences between mean shifts were 0.32 V off, where 0.25 was allowed and predicting no change gives 0.44. That supports a large change's direction, and not its size. The other quantities are unchecked. No measured shift was compared for Ga. Measured with Sc alone, in other stacks: −0.05 V for a whole film of its oxide, with fixed charge taken out (Adachi et al., ECS Transactions 11(4), 157, 2007).", "limits": "There is no silicon channel, gate metal or fixed charge, and the layer was put at the interface by hand. The potentials have no explicit long-range electrostatics. PET-MAD's energies favour large dipoles more than r²SCAN's do, so it probably exaggerates differences between layers. The slab's free faces can set its gap. The melt's height is fixed by an assumed volume for each oxide, which the added thickness mostly repeats.", "note": "This is one small glass. Its step scatters from glass to glass by 0.6 to 1.2 V, depending on the layer, so only the mean of many is a prediction. A state's shares are as the DFT code divides it among the atoms, and another division would give other shares.", "zero_of_the_shifts": "The blank only adds HfO₂ to HfO₂, which should shift nothing, yet its vacuum step lies 0.26 ± 0.05 V from that of the stack with no layer, for an unknown cause. So the zero of these shifts is unsure by about that much, and those from the blank were mostly more negative than the measured ones. This layer's mean shift is negative from the blank and positive from the stack with no layer, so the calculation doesn't show which way it moves a threshold.", "threshold_shift_of_all_cells_V": {"mean": -0.206, "standard_error": 0.065, "cells": 125, "mean_from_the_stack_with_no_layer": 0.062}, "r2SCAN": {"vacuum_step_hafnia_less_silica_eV": -0.911, "slab_gap_eV": 4.069, "highest_filled_state_shares": {"O": 0.95, "Si": 0.0, "Hf": 0.05, "Sc": 0.0, "Ga": 0.0}, "lowest_empty_state_shares": {"O": 0.35, "Si": 0.02, "Hf": 0.36, "Sc": 0.28, "Ga": 0.0}, "threshold_shift_V": -0.096, "largest_force_left_eV_per_angstrom": 0.093, "dopants": {"Ga": {"effective_coordination_number": 3.88, "oxygen_bond_angstrom": 1.855, "share_of_its_oxygens_on_Si": 0.75, "share_of_its_oxygens_on_Hf": 0.5}, "Sc": {"effective_coordination_number": 5.07, "oxygen_bond_angstrom": 2.077, "share_of_its_oxygens_on_Si": 0.5, "share_of_its_oxygens_on_Hf": 0.64}}, "Si_O_Si_bridges": 37, "oxygens_on_one_Si": 22, "O_O_bonds": 0}, "structure_from_the_learned_potentials": {"cell_angstrom": [10.5, 10.5, 29.0], "elements": "O Si O Si O O O O O O Si O Si O O O O Si O Si O O O Si O O Si O O O O Si Si Si O O Si O Si O O O O O O O Si Si Si O Si O Si Si O Si O O O O Si O Si Si O O O O O O Si O O Hf O O Hf Hf Hf Hf O Hf O O Hf O Hf Hf Hf Hf O Hf O O O Hf O O Hf Hf O O O O O O O O O O O Hf Hf O O O O O Hf O Hf Hf O Hf Hf O O O Hf O O O O O O O Hf O O O O O O O Sc Sc O Ga O O O Sc O O O Ga O O O O O Sc Sc Sc", "tags": "01110011101001001010010001100110000011100011000111010000011110111111101121121222211212222111122112211222212212121121222121121112222112111112121111111111111111111111", "positions_angstrom": [[3.092, 1.121, 7.787], [1.296, 9.382, 10.721], [5.29, 6.344, 9.929], [9.3, 1.033, 15.25], [2.183, 6.984, 5.996], [3.866, 6.94, 8.037], [1.619, 1.98, 10.022], [0.298, 8.129, 10.37], [6.63, 2.398, 13.117], [9.058, 6.115, 8.705], [6.548, 1.146, 12.051], [5.565, 9.463, 7.629], [1.804, 0.98, 8.753], [10.062, 5.783, 10.839], [3.583, 2.873, 5.973], [0.832, 9.074, 6.635], [9.627, 2.338, 10.484], [8.568, 6.41, 7.195], [2.005, 9.979, 9.39], [7.041, 9.083, 8.191], [3.903, 4.361, 8.27], [2.49, 9.137, 11.816], [1.005, 6.893, 8.308], [4.42, 4.039, 6.756], [9.868, 6.897, 6.306], [7.72, 0.647, 15.609], [0.268, 4.153, 18.322], [9.535, 0.22, 5.627], [8.294, 2.97, 8.256], [4.859, 0.981, 11.925], [0.017, 1.164, 16.309], [8.001, 0.454, 6.159], [0.483, 0.132, 6.361], [3.167, 1.306, 6.182], [6.786, 10.088, 5.421], [8.024, 4.979, 6.572], [3.551, 4.997, 11.8], [5.277, 8.28, 11.812], [8.507, 5.426, 11.354], [7.524, 7.674, 7.437], [7.779, 2.079, 5.981], [0.487, 0.898, 7.808], [6.848, 8.684, 9.743], [8.129, 7.038, 17.549], [7.997, 10.326, 7.689], [5.934, 3.531, 6.963], [3.774, 6.914, 6.392], [8.183, 2.774, 9.916], [1.734, 3.009, 13.614], [5.627, 9.578, 16.556], [7.532, 3.424, 6.905], [7.497, 6.718, 11.315], [3.947, 5.738, 9.143], [5.308, 9.598, 6.032], [4.627, 8.132, 5.681], [0.841, 7.464, 6.784], [4.285, 0.281, 5.615], [7.166, 1.637, 10.598], [8.965, 2.577, 14.761], [0.296, 0.061, 11.272], [0.425, 1.671, 11.126], [4.343, 5.45, 5.928], [10.391, 6.743, 9.55], [6.19, 7.489, 10.7], [7.825, 4.232, 10.492], [3.412, 6.309, 12.682], [2.759, 3.73, 12.564], [2.915, 5.383, 10.346], [0.7, 2.252, 12.623], [1.712, 0.873, 5.55], [8.187, 6.713, 15.916], [5.188, 3.934, 14.942], [3.787, 3.116, 21.572], [3.528, 7.515, 14.141], [2.751, 1.406, 19.933], [8.988, 8.363, 23.526], [3.604, 0.52, 15.729], [10.284, 3.112, 23.155], [2.373, 8.364, 22.054], [5.036, 3.112, 23.156], [6.508, 10.112, 21.764], [6.577, 8.475, 18.123], [2.017, 6.806, 17.854], [9.037, 6.611, 21.569], [6.222, 0.875, 17.475], [8.987, 1.365, 23.526], [10.284, 6.611, 23.154], [10.286, 10.111, 23.155], [7.621, 1.362, 22.051], [5.078, 5.507, 16.145], [10.199, 8.194, 19.461], [3.68, 3.116, 19.199], [4.086, 1.34, 17.621], [9.036, 10.111, 21.569], [3.738, 8.365, 23.53], [7.561, 3.079, 19.216], [1.031, 4.189, 14.447], [3.738, 4.869, 23.53], [2.372, 4.865, 22.055], [3.515, 6.443, 19.155], [4.984, 4.293, 11.865], [0.929, 4.862, 23.577], [3.738, 1.365, 23.529], [8.988, 4.864, 23.527], [1.259, 6.614, 21.766], [5.281, 7.225, 15.077], [9.038, 3.112, 21.568], [6.181, 8.361, 23.574], [2.726, 8.452, 19.719], [6.51, 3.112, 21.766], [0.032, 5.304, 19.396], [5.036, 10.111, 23.156], [1.225, 6.296, 16.032], [1.495, 7.671, 14.448], [6.18, 1.362, 23.577], [7.15, 2.691, 17.233], [1.259, 3.112, 21.767], [1.259, 10.114, 21.766], [7.622, 4.862, 22.051], [7.912, 1.283, 19.931], [2.371, 1.363, 22.055], [1.146, 8.732, 18.209], [7.957, 8.158, 15.165], [7.621, 8.363, 22.051], [3.621, 10.293, 19.231], [5.366, 1.296, 15.385], [5.531, 10.021, 19.07], [3.787, 10.113, 21.571], [5.035, 6.611, 23.155], [6.508, 6.612, 21.764], [3.788, 6.615, 21.57], [5.595, 2.58, 19.26], [6.983, 10.317, 12.847], [0.93, 8.362, 23.578], [2.784, 4.798, 19.981], [0.352, 0.076, 18.865], [9.001, 6.579, 19.504], [4.196, 4.737, 17.892], [5.132, 7.074, 18.148], [0.93, 1.361, 23.579], [2.688, 9.829, 17.322], [6.18, 4.861, 23.577], [9.603, 2.989, 18.504], [7.642, 8.243, 19.889], [6.528, 9.581, 14.676], [10.124, 8.527, 14.668], [0.238, 8.187, 16.563], [0.355, 1.64, 17.997], [9.652, 6.394, 15.184], [7.699, 4.983, 19.86], [0.123, 4.81, 16.858], [8.984, 10.012, 19.549], [4.071, 9.608, 14.137], [7.292, 5.372, 15.747], [9.817, 10.373, 14.259], [4.201, 9.752, 12.133], [2.722, 1.961, 14.461], [3.151, 5.977, 15.534], [7.833, 10.081, 17.919], [8.734, 4.939, 12.864], [1.557, 3.091, 18.274], [6.913, 2.723, 15.154], [9.559, 4.44, 14.476], [4.673, 2.918, 13.219]]}, "structure_after_r2SCAN": {"cell_angstrom": [10.5, 10.5, 29.0], "elements": "O Si O Si O O O O O O Si O Si O O O O Si O Si O O O Si O O Si O O O O Si Si Si O O Si O Si O O O O O O O Si Si Si O Si O Si Si O Si O O O O Si O Si Si O O O O O O Si O O Hf O O Hf Hf Hf Hf O Hf O O Hf O Hf Hf Hf Hf O Hf O O O Hf O O Hf Hf O O O O O O O O O O O Hf Hf O O O O O Hf O Hf Hf O Hf Hf O O O Hf O O O O O O O Hf O O O O O O O Sc Sc O Ga O O O Sc O O O Ga O O O O O Sc Sc Sc", "tags": "01110011101001001010010001100110000011100011000111010000011110111111101121121222211212222111122112211222212212121121222121121112222112111112121111111111111111111111", "positions_angstrom": [[3.092, 1.121, 7.787], [1.31, 9.333, 10.676], [5.287, 6.308, 9.923], [9.116, 1.073, 14.939], [2.183, 6.984, 5.996], [3.866, 6.94, 8.037], [1.574, 1.964, 10.022], [0.276, 8.116, 10.346], [6.515, 2.409, 12.87], [9.058, 6.115, 8.705], [6.419, 1.182, 11.804], [5.565, 9.463, 7.629], [1.804, 0.98, 8.753], [10.04, 5.781, 10.844], [3.583, 2.873, 5.973], [0.832, 9.074, 6.635], [9.547, 2.227, 10.463], [8.568, 6.41, 7.195], [2.022, 9.972, 9.369], [7.041, 9.083, 8.191], [3.903, 4.361, 8.27], [2.545, 9.007, 11.711], [1.005, 6.893, 8.308], [4.42, 4.039, 6.756], [9.868, 6.897, 6.306], [7.527, 0.739, 15.252], [0.21, 4.265, 17.958], [9.535, 0.22, 5.627], [8.294, 2.97, 8.256], [4.739, 1.049, 11.613], [-0.16, 1.157, 15.998], [8.001, 0.454, 6.159], [0.483, 0.132, 6.361], [3.167, 1.306, 6.182], [6.786, 10.088, 5.421], [8.024, 4.979, 6.572], [3.438, 4.892, 11.616], [5.18, 8.23, 11.764], [8.478, 5.411, 11.34], [7.524, 7.674, 7.437], [7.779, 2.079, 5.981], [0.487, 0.898, 7.808], [6.812, 8.675, 9.738], [8.095, 7.171, 17.212], [7.997, 10.326, 7.689], [5.934, 3.531, 6.963], [3.774, 6.914, 6.392], [8.15, 2.767, 9.873], [1.652, 3.025, 13.488], [5.433, 9.801, 16.204], [7.532, 3.424, 6.905], [7.475, 6.716, 11.306], [3.947, 5.738, 9.143], [5.308, 9.598, 6.032], [4.627, 8.132, 5.681], [0.841, 7.464, 6.784], [4.285, 0.281, 5.615], [7.064, 1.644, 10.376], [8.876, 2.644, 14.5], [0.352, 0.009, 11.28], [0.369, 1.622, 11.107], [4.343, 5.45, 5.928], [10.388, 6.718, 9.543], [6.167, 7.466, 10.68], [7.822, 4.226, 10.454], [3.396, 6.161, 12.547], [2.621, 3.664, 12.353], [2.786, 5.43, 10.222], [0.561, 2.25, 12.588], [1.712, 0.873, 5.55], [8.152, 6.827, 15.593], [5.127, 4.154, 14.58], [3.72, 3.238, 21.172], [3.47, 7.651, 13.7], [2.651, 1.545, 19.564], [8.921, 8.484, 23.127], [3.625, 0.541, 15.507], [10.218, 3.233, 22.755], [2.306, 8.486, 21.654], [4.97, 3.234, 22.756], [6.441, 10.234, 21.364], [6.484, 8.628, 17.765], [1.928, 6.897, 17.52], [8.97, 6.733, 21.169], [6.166, 1.073, 17.165], [8.92, 1.486, 23.126], [10.217, 6.733, 22.754], [10.219, 10.232, 22.756], [7.554, 1.484, 21.651], [5.026, 5.716, 15.791], [10.118, 8.315, 19.093], [3.647, 3.219, 18.805], [4.002, 1.431, 17.379], [8.97, 10.232, 21.169], [3.672, 8.486, 23.13], [7.546, 3.213, 18.872], [1.041, 4.268, 14.3], [3.671, 4.99, 23.131], [2.305, 4.987, 21.655], [3.466, 6.544, 18.767], [4.833, 4.132, 11.56], [0.862, 4.984, 23.177], [3.671, 1.487, 23.129], [8.921, 4.985, 23.128], [1.192, 6.736, 21.366], [5.259, 7.455, 14.685], [8.971, 3.234, 21.168], [6.114, 8.483, 23.175], [2.664, 8.548, 19.364], [6.443, 3.233, 21.366], [-0.029, 5.398, 19.053], [4.969, 10.233, 22.756], [1.187, 6.446, 15.671], [1.43, 7.776, 14.064], [6.113, 1.483, 23.178], [7.171, 2.843, 16.9], [1.192, 3.234, 21.368], [1.192, 10.236, 21.367], [7.556, 4.984, 21.651], [7.826, 1.381, 19.529], [2.304, 1.485, 21.655], [1.088, 8.835, 17.868], [7.895, 8.268, 14.87], [7.554, 8.484, 21.652], [3.554, 10.413, 18.921], [5.226, 1.632, 15.182], [5.458, 10.111, 18.735], [3.72, 10.235, 21.171], [4.968, 6.733, 22.755], [6.441, 6.733, 21.364], [3.721, 6.736, 21.171], [5.573, 2.673, 18.847], [6.8, 10.31, 12.542], [0.863, 8.484, 23.179], [2.718, 4.907, 19.574], [0.3, 0.185, 18.516], [8.948, 6.69, 19.111], [4.165, 4.852, 17.524], [5.061, 7.194, 17.684], [0.863, 1.483, 23.179], [2.621, 9.929, 17.01], [6.113, 4.982, 23.177], [9.57, 3.084, 18.153], [7.556, 8.366, 19.497], [6.37, 9.514, 14.351], [10.055, 8.623, 14.301], [0.214, 8.32, 16.198], [0.32, 1.735, 17.615], [9.604, 6.533, 14.837], [7.621, 5.123, 19.477], [-0.022, 4.98, 16.525], [8.913, 10.128, 19.145], [4.061, 9.76, 13.845], [7.24, 5.498, 15.465], [9.628, 10.444, 13.91], [4.216, 9.827, 11.895], [2.663, 1.992, 14.276], [3.128, 6.234, 15.232], [7.743, 10.185, 17.512], [8.65, 4.904, 12.834], [1.504, 3.219, 17.822], [6.834, 2.921, 14.842], [9.563, 4.474, 14.437], [4.543, 2.884, 13.065]]}, "run_times": ["melt and quench of 2 cells with the learned potential PET-MAD, 64 runs (164 atoms): 4,152 to 5,146 s each on 4 vCPUs (AMD EPYC).", "r²SCAN relaxation, 127 runs (164 atoms): 97 to 1,127 s each on 16 vCPUs (AMD EPYC, Intel Xeon).", "HSE06 single point, 4 runs (164 atoms): 407 to 981 s each on 16 vCPUs (AMD EPYC, Intel Xeon)."]}